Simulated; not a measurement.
{"formula": "RbCaF3", "space_group": "Pm-3m", "property": "the elastic constants, and the bulk, shear and Young's moduli", "method": {"name": "small strains, starting from the crystal as relaxed in r²SCAN", "program": "VASP 6.6.1", "run_in": "r²SCAN", "as_run": ["VASP strained the relaxed crystal, in r²SCAN."], "in_general": "The cell is strained slightly along each independent direction, its atoms are relaxed, and the elastic constants are read from the stresses, in the ground state's own method and magnetic order. The moduli are Hill's means for a dense polycrystal at 0 K. They say how a perfect crystal gives at first, and nothing of when it yields or breaks. Our DFT code, VASP or ABINIT gives the forces and stresses, and our own scripts fit the constants to them. Outside our DFT code they also relax the atoms, and they correct VASP's stress for its cutoff."}, "notes": ["VASP strained the relaxed crystal, in r²SCAN."], "values": {"bulk_modulus_in_GPa": 55, "shear_modulus_in_GPa": 30, "Young's_modulus_in_GPa": 76}, "structure": {"cell": {"a": 4.447}, "sites": [["Rb", "1a", 0, 0, 0], ["Ca", "1b", 0.5, 0.5, 0.5], ["F", "3c", 0, 0.5, 0.5]], "relaxed_in": "r²SCAN", "starting_structure": "a measured one from the Crystallography Open Database"}, "notes_on_the_results": {"notes": ["Elastic constants in GPa (atoms relaxed under strains of about 1%): C₁₁ = 122, C₁₂ = 21.9, C₄₄ = 20.9.", "A polycrystal, by Hill's mean: bulk modulus 55.3 GPa, shear modulus 29.9 GPa, Young's modulus 76.0 GPa, Poisson's ratio 0.27."]}, "run_times": {"this_calculation": ["The learned potential PET-OMat, finite-difference Hessian to precondition DFT's relaxation, 2 runs (5 atoms): 1 s each on 4 vCPUs (AMD EPYC).", "VASP, r²SCAN relaxation in a fixed cell for the elastic constants, 2 runs (5 atoms, 256 k-points, 1 step): 67 to 69 s each on 4 vCPUs (AMD EPYC).", "Together these used 9.2 vCPU-minutes."]}}